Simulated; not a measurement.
{"formula": "RhIrGa2", "space_group": "P4/mmm", "property": "Bader charges", "method": {"name": "r²SCAN, with Bader's analysis of the density", "program": "our DFT code", "known_error": "In our tests on over 100 crystals, our DFT code's and VASP's mean charges of an element differed by 0.01 e in the median, and by about 0.3 e at most, in perchlorates, where our DFT code's match a calculation with all the electrons."}, "notes": ["A Bader charge is not an oxidation state: in a salt it's usually smaller, and in an alloy it also counts how the atoms share the space.", "Our own script averages the atoms' charges, and gives any maximum of the density on a bond between two like atoms of a non-metal or metalloid to those atoms.", "Electrons between the atoms, as in an electride, count as an atom's unless the density has a maximum there.", "The values leave out spin–orbit coupling."], "structure": {"cell": {"a": 4.279, "c": 2.993}, "sites": [["Rh", "1a", 0, 0, 0], ["Ir", "1c", 0.5, 0.5, 0], ["Ga", "2e", 0, 0.5, 0.5]], "relaxed_in": "r²SCAN", "starting_structure": "a calculated one from the Alexandria database"}, "values": {"mean_charges_e": {"Rh": -0.6, "Ir": -0.96, "Ga": 0.78}, "mean_basin_volumes_Å3": {"Rh": 16.0, "Ir": 18.3, "Ga": 10.3}}, "ground_state": {"method": "r²SCAN", "program": "our DFT code", "energy_above_hull_meV_per_atom": 4, "magnetic_order": "none"}, "run_times": {"this_property": ["Our DFT code, r²SCAN single point with Bader charges (4 atoms, 3,630 k-points): 20 s on 4 vCPUs (AMD EPYC)."]}}